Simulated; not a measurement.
{"formula": "GdNi2B2C", "space_group": "I4/mmm", "property": "electric field gradients and quadrupole couplings", "method": {"name": "r²SCAN", "program": "our DFT code", "known_error": "In our tests on 74 crystals, none a known magnet or with a U, 83 quadrupole couplings lay typically 10% from the measured ones, but small ones can be far off, and in four salts with nearly degenerate d orbitals Fe's Mössbauer splittings were mostly 1.6 to 3 times too large."}, "notes": ["The gradients are for atoms at rest. Vzz is the tensor's principal value of largest size. A coupling is the size of eQVzz/h, for the isotope's tabulated quadrupole moment Q (Stone, IAEA, INDC(NDS)-0833, 2021).", "Spin–orbit coupling is left out, which can move the gradients at and beside Gd. In our tests it moved some heavy elements' by next to nothing, and Bi's in Bi₂Se₃ by over half.", "The gradient at Ni is less sure than the known error says. In our repeats of gradients over 0.3 × 10²¹ V/m² that passed our other checks, our DFT code's and VASP's sizes differed by over a quarter at 17 of 48 sites of Ni and 12 of 44 of Ir, against 4% of all others.", "The gradient at Gd is less sure than the known error says: in our tests on three metals, Gd's was 0.4 to 1.6 times the measured one.", "The gradients are those of the magnetic state, whose order, uneven filling of the orbitals or slight distortion can give a site a gradient or an asymmetry that the structure's symmetry forbids. Where it makes a site's atoms differ, the largest is given. An NQR line leaves out the hyperfine field of that order, which would split it.", "The remaining notes are on the crystal's structure and ground state.", "r²SCAN can choose the wrong magnetic order in a metal."], "caution": "Some of these results are doubtful; see the notes after them.", "structure": {"cell": {"a": 3.566, "c": 10.261}, "sites": [["Gd", "2a", 0, 0, 0], ["Ni", "4d", 0, 0.5, 0.25], ["B", "4e", 0, 0, 0.3544], ["C", "2b", 0, 0, 0.5]], "relaxed_in": "r²SCAN", "starting_structure": "a calculated one from the Materials Project"}, "values": {"sites": {"Gd": {"Vzz_1e21_V_per_m2": 14.3, "asymmetry": 0.0, "isotope": "155Gd", "quadrupole_coupling_size_MHz": 440, "highest_NQR_line_MHz": 220}, "Ni": {"Vzz_1e21_V_per_m2": 2.71, "asymmetry": 0.0, "isotope": "61Ni", "quadrupole_coupling_size_MHz": 10.6, "highest_NQR_line_MHz": 5.3}, "B": {"Vzz_1e21_V_per_m2": -1.2, "asymmetry": 0.0, "Vzz_axis": "along c (towards a neighbouring C)", "isotope": "11B", "quadrupole_coupling_size_MHz": 1.18, "highest_NQR_line_MHz": 0.589}, "C": {"Vzz_1e21_V_per_m2": -1.71, "asymmetry": 0.0}}}, "ground_state": {"method": "r²SCAN", "program": "our DFT code", "energy_above_hull_meV_per_atom": 0, "magnetic_order": "ferromagnetic", "kind_of_order_is_decided_in_this_method": false}, "notes_on_the_results": {"notes": ["By Löwdin's projections, B's p orbital along the axis of Vzz holds 0.95 electrons, and the two across it 0.87 each on average. These counts move charge from anions to cations, so they compare only between sites with like neighbours, and to about 0.03 electron. In our tests an imbalance of under 0.2 electron followed the gradient poorly.", "At Gd, Ni and C, a coarser mesh of k-points may change the gradient by up to a quarter, or by 0.04 × 10²¹ V/m² where it is small.", "The remaining notes are on the crystal's structure and ground state.", "The magnetic order is undecided, since the lowest states are too close to rank with confidence."]}, "run_times": {"this_property": ["Our DFT code, r²SCAN single point with electric field gradients, 2 runs (6 atoms, spin-polarised): 25 s (3,087 k-points) and 48 s (6,561 k-points) on 16 vCPUs (AMD EPYC).", "Our DFT code, r²SCAN single point (6 atoms, 1,600 k-points, spin-polarised): 52 s on 4 vCPUs (AMD EPYC).", "Together these used 23 vCPU-minutes."]}}